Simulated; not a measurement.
{"formula": "CaBi2HfO6", "space_group": "R3", "property": "point defect", "of": {"defect": "Nb on Hf's site"}, "method": {"name": "r²SCAN supercell at one k-point, searched from several starting structures in PBEsol, relaxed in VASP, given its energies by single points in our DFT code, corrected for its size, and set against HSE06's band edges", "program": "VASP 6.6.1 for the supercells' structures, with our DFT code for their energies, our DFT code for the band edges and the permittivity, and pydefect 0.10.1 for the correction", "known_error": "Twenty donors' levels were 0.15 eV from measured ones on average, but the seven deeper than 0.1 eV were 0.4 off and the worst 1.4; formation energies were 0.5 eV off for Schottky and Frenkel pairs, nearly all in halides, and a like calculation of neutral oxygen vacancies was 0.8 eV off. All those tests but the oxygen vacancies' had VASP's energies for the supercells, and not our DFT code's. The cells weren't relaxed again in our DFT code, which would usually change the energies only slightly. A capture's relaxation and emission peak are more sensitive to that."}, "notes": ["Charges from +1 to −3 were calculated, in a supercell of 60 atoms whose images lie 10.3 Å apart. There, at one mean-value k-point, away from Γ, VASP relaxed 19 defect structures with PBEsol, and then, with r²SCAN, the best at each charge that the defect held. A relaxation stops, often at its first step in the second functional, once it is predicted to gain under 4 meV more in the first or 8 meV in the second, and that gain is counted. One that runs out of steps may have up to 50 meV left. The size correction (after Kumagai and Oba) uses a static permittivity of 24 to 36 by axis.", "Where Nb has a partly filled d or f shell, its levels are less sure, since r²SCAN misplaces such a shell.", "The remaining notes are on the crystal's structure and ground state.", "With spin–orbit coupling a gap in r²SCAN is usually too narrow, so it needn't be nearer the real one than the gap without."], "caution": "Some of these results are doubtful; see the notes after them.", "values": {"host_band_gap_eV": 4.29, "stable_charges": [1, 0, -1, -3], "transition_levels": [{"charges": "+1/0", "above_valence_band_eV": 3.1, "below_conduction_band_eV": 1.19, "kind": "electron localised at the defect"}, {"charges": "0/-1", "above_valence_band_eV": null, "below_conduction_band_eV": null}, {"charges": "-1/-3", "above_valence_band_eV": 3.44, "below_conduction_band_eV": 0.85}], "formation_energy_with_fermi_level_at_valence_band_top_eV": {"+1": -2.31, "0": 0.78, "-1": 4.17, "-2": 7.79, "-3": 11.04}, "formation_energy_with_fermi_level_in_mid_gap_eV": -0.17, "growth_for_these_energies": {"favours_the_defect": "most", "chemical_potentials_from_elements_at_0_K_eV": {"Nb": -5.35, "Hf": -7.09}, "in_equilibrium_with": ["the phases into which the crystal would decompose, in its place", "elemental Bi", "solid Bi₂O₃ from the Materials Project", "solid CaHfO₃ from the Materials Project", "solid Ca₂Nb₂O₇ from the Materials Project"]}, "unpaired_electrons": {"+1": 0, "0": 1, "-1": 0, "-3": 0}, "capture_of_a_carrier": {"charge_before": 0, "captures": "hole", "zero_phonon_line_eV": 3.09, "relaxation_energy_eV": 1.58, "mean_phonon_energy_meV": 29, "huang_rhys_factor": 54.0, "classical_barrier_to_nonradiative_capture_eV": 0.36, "emission_peak_if_radiative_eV": 1.51, "emission_width_at_300_K_eV": 0.71}}, "structure": {"cell": {"a": 5.913, "c": 14.847}, "sites": [["Ca", "3a", 0, 0, 0], ["Bi", "3a", 0, 0, 0.2172], ["Bi", "3a", 0, 0, 0.7148], ["Hf", "3a", 0, 0, 0.5053], ["O", "9b", 0.0123, 0.4195, 0.78], ["O", "9b", 0.0284, 0.7519, 0.6079]], "relaxed_in": "r²SCAN", "starting_structure": "a calculated one from the Alexandria database"}, "ground_state": {"method": "r²SCAN", "program": "our DFT code", "energy_above_hull_meV_per_atom": 54, "magnetic_order": "none"}, "notes_on_the_results": {"notes": ["Aligned by the mean electrostatic potential, HSE06's valence-band top lies 0.50 eV below r²SCAN's, and its conduction-band bottom 0.19 eV above r²SCAN's, whose gap is 3.59 eV with the supercell's settings. These values leave out spin–orbit coupling, which narrows the ground state's gap by 0.59 eV. Unless it is said below, a deep level stays put while those edges move, so its depth changes by that edge's shift.", "The formation energies and levels are from single points in our DFT code with r²SCAN, at the same k-point, on the structures that VASP relaxed: the perfect cell's and the defect's at charges of +1, 0, −1, −2 and −3, and also as the trapped electron distorts it. The elements' energies are our DFT code's too, as the chemical potentials are. The structures, the spins, the orbitals that decide which states count and the relaxation that follows a capture are VASP's. So are r²SCAN's own gap and band edges above, and the energy by which the perfect crystal traps a carrier, which therefore compares only roughly with the energies here.", "At the level (+1/0) the electron is localised on a single Bi (one with 6 O neighbours). Its energy is taken from the orbital that it fills, in the distorted cell with that orbital empty, since r²SCAN would spread it out, and moves with the conduction-band bottom from r²SCAN to HSE06. The level (0/−1) isn't settled, since if the localised electron comes out too deep, it comes out too near the conduction band. The crossing (+1/−1) doesn't depend on that, and lies 3.24 eV above the valence-band top. The level (−1/−3) takes more than one electron at once (negative U), and there the charge −2 lies 0.19 eV higher.", "At a charge of +1, it has 6 O at 1.93 to 2.17 Å, where Hf had 6 O at 2.04 to 2.18 Å. At a charge of −1, it has 6 O at 1.97 to 2.27 Å, where Hf had 6 O at 2.04 to 2.18 Å, and lies 0.3 Å off the site, and one Bi atom has moved 0.9 Å towards the defect's site. At a charge of −3, it has 6 O at 1.91 to 2.30 Å, where Hf had 6 O at 2.04 to 2.18 Å, and lies 0.3 Å off the site, and 2 Bi atoms have moved 0.7 to 0.8 Å off their sites. At a charge of 0 the defect has the localised electron. 61% of its orbital is on one Bi. The Bi's 6 bonds to O, of 2.30 to 2.50 Å, change by between −0.19 and +0.80 Å. The Bi moves 0.66 Å relative to those neighbours.", "These energies put the crystal 54 meV per atom above its competing phases of other formulas, so it is taken as level with them, which narrows the chemical potentials' range or fixes them.", "At a charge of 0 the defect can capture a hole from the valence-band top, which frees 3.09 eV. The atoms then move, by 8.7 amu^½ Å in mass-weighted distance, and give 1.58 eV to phonons, so the emission peaks at 1.51 eV. Of that relaxation, 0.34 eV is the correction for the cell's size, mostly for the ions' polarisation beyond it. The motion and its forces are only those within the cell. By the forces that set off that motion, the phonons' mean energy is 29 meV, and so the Huang–Rhys factor is 54. That makes the band 0.51 eV wide at half its height in the cold, and 0.71 eV at 300 K. The two states' parabolas cross 0.36 eV up, which is the classical barrier to capture without light. Any error in HSE06's gap passes into these energies. Stiff modes rule the phonons' mean energy, so the Huang–Rhys factor is a lower bound. This isn't the light of a transition within Nb's own d or f shells, which wasn't calculated. The hole is taken from its band's edge, though by this method it first traps itself in this crystal, by 0.72 eV, which would lower the zero-phonon line by as much. In our tests in GaN, this method's emission peaks were 0.15 to 0.9 eV too low.", "By this method an electron also traps itself in the perfect crystal, by 0.97 eV, so no more than the rest of its depth binds it to the defect.", "These numbers aren't settled, and are only for information. Counted from the valence-band top, the runs put the level (0/−1) at 3.38 eV.", "O₂ is taken as no richer than at 1000 K and 1 bar, and all else is at 0 K. With the Fermi level less than 2.31 eV above the valence-band top, or less than 0.61 eV below the conduction-band bottom, its energy is below zero, so it would form until it had pushed the Fermi level back. No growth is in equilibrium with so unstable a crystal. Its own atoms' chemical potentials are on average 0.05 eV higher than those that are used, and one element's may be many times that, which would shift the formation energies, but not the levels.", "By this method, the last electron at a charge of −3 is bound hardly more deeply, if at all, than one that traps itself in the perfect crystal, which gains 0.97 eV with its self-interaction avoided. So it may belong or pass to the host, and that charge may not be stable. The charge 0 is stable by only 0.15 eV, which is within this method's error, so it may not be stable at all. Each charge's spin was chosen at a k-point that splits degenerate levels, and in PBEsol unless another came close there, so a higher one may be the true one. Only the nearest neighbours are listed, so longer bonds may be left out. In such a compound of Bi, HSE06's gap may be too wide as well as too narrow, and the levels' depths err with it. The edges' error also passes into the formation energies of charged states, and of those with a shallow or localised carrier.", "The remaining notes are on the crystal's structure and ground state.", "Without spin–orbit coupling, a wide gap in r²SCAN of an oxide of Bi is typically within about 10% of the measured edge of absorption."]}, "run_times": {"this_property": ["Our DFT code, r²SCAN single point (10 atoms, 4×4×4 k-mesh): 7 s on 4 vCPUs (AMD EPYC).", "Our DFT code, HSE06 single point with band energies (10 atoms, 50 k-points, bands at 2 k-points): 36 s on 16 vCPUs (AMD EPYC).", "Our DFT code, r²SCAN single point with band energies (10 atoms, 5×5×5 k-mesh, bands at 4 k-points): 10 s on 4 vCPUs (AMD EPYC).", "Our DFT code, r²SCAN DFPT Γ-point phonons, permittivity and Born charges with their ground state (10 atoms, 4×4×4 k-mesh, further k-points of its own for the field's response): 26 s on 16 vCPUs (AMD EPYC).", "pydefect, finite-size charge corrections, 29 runs: 2 to 3 s each on 4 vCPUs (AMD EPYC), summing to 73 s.", "Our DFT code, r²SCAN single point, 7 runs (60 atoms, 1 k-point): from 23 s (charged cell) to 55 s on 4 vCPUs (Intel Xeon), summing to 4.2 min.", "Our DFT code, r²SCAN single point with band energies (10 atoms, 5×5×5 k-mesh, bands at 16 k-points): 15 s on 4 vCPUs (Intel Xeon).", "Its runs, timed or not, include those on the perfect crystal, and any on an element, but not those behind its hull of competing phases."]}}